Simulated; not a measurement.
{"formula": "Fr3MoF7", "space_group": "P4/mbm", "property": "orbital make-up of the electronic states", "method": {"name": "r²SCAN+U (U = 2.7 eV on Mo), with Löwdin's projections of the states", "program": "our DFT code", "known_error": "In our tests on eleven compounds of Cr to Ni, VASP's U, which acts on other orbitals than our DFT code's, gave the d states 1 to 9 points more of the valence edge, in one made the lowest empty state another band's, and moved the d states' centre up by up to 0.4 eV and the anion's p down by up to 0.6 in the five where those were compared, while another choice of orbitals often changes a share by 10 to 60% of itself."}, "notes": ["Our DFT code projects the states on free atoms' orbitals, made orthogonal by Löwdin's method, and our own script averages over energy, so counts and shares are approximate.", "A shell's centre is the mean energy of the middle 80% of its filled states, over all its element's atoms, and its marks are the means around their 10% and 90% points. Its count includes its share of the bonds, so a formally empty shell has one too.", "What a shell has below the lowest energy that is counted, as in the 2s bands of N, O and F, is left out, so its count can be short.", "Energies are from the valence-band top, and states are counted down to −12 eV. A shell may have gaps between its marks, so its centre is a mean and needn't be a level. Weight in a distant band can pull a mark far out, and the centre too.", "The U lowers the filled states of the shell that it acts on and raises the empty ones, so these figures depend on its size.", "The shares of the highest filled and the lowest empty state are means over any states that are degenerate with them. Those within 0.3 eV can differ, since a flatter band nearby can outweigh that state.", "The rest of the states lies in shells that aren't named, such as most elements' outer s, or in no orbital, as between the atoms. Most metals' empty p shells aren't projected on, so their neighbours' counts and shares take in part of that weight.", "The values leave out spin–orbit coupling.", "The remaining notes are on the crystal's structure and ground state.", "Nearly all the compounds of Fr from which the hull is built are copies of like elements' compounds, so a missing competing phase is likelier than usual.", "The gap in r²SCAN+U may be too narrow, but a U on Mo or W can also open a gap in a crystal that is really a metal.", "r²SCAN+U can choose the wrong magnetic order, or give one to a crystal that really has none."], "caution": "The crystal's structure or ground state is in some doubt; see the notes after the results.", "structure": {"cell": {"a": 8.694, "c": 6.462}, "sites": [["Fr", "2a", 0, 0, 0], ["Fr", "4h", 0.1929, 0.6929, 0.5], ["Mo", "2d", 0, 0.5, 0], ["F", "2b", 0, 0, 0.5], ["F", "4g", 0.1635, 0.6635, 0], ["F", "8k", 0.3899, 0.8899, 0.216]], "relaxed_in": "r²SCAN+U (U = 2.7 eV on Mo)", "starting_structure": "a guess, made by putting other elements into another crystal's structure, with its cell estimated from like compounds, by learned potentials and a fit to DFT's volumes"}, "values": {"filled_shells": {"Mo 4d": {"electrons_per_atom": 3.4, "centre_eV": -3.81, "lower_mark_eV": -6.5, "upper_mark_eV": 0.0}, "F 2p": {"electrons_per_atom": 5.7, "centre_eV": -3.7, "lower_mark_eV": -5.8, "upper_mark_eV": -1.2}}, "shares_within_0.3_eV_of_the_valence_band_top_percent": {"Mo 4d": 57, "F 2p": 39, "the rest": 4}, "shares_within_0.3_eV_of_the_conduction_band_bottom_percent": {"Mo 4d": 75, "F 2p": 21, "the rest": 4}, "shares_of_the_highest_filled_state_percent": {"Mo 4d": 56, "F 2p": 41, "the rest": 3}, "shares_of_the_lowest_empty_state_percent": {"Mo 4d": 74, "F 2p": 20, "the rest": 6}, "other_spins_edge_below_the_valence_band_top_eV": 0.81, "other_spins_edge_above_the_conduction_band_bottom_eV": 1.06, "top_and_bottom_have_opposite_spins": false}, "ground_state": {"method": "r²SCAN+U", "program": "our DFT code", "energy_above_hull_meV_per_atom": 0, "magnetic_order": "ferromagnetic", "kind_of_order_is_decided_in_this_method": false}, "notes_on_the_results": {"notes": ["The remaining notes are on the crystal's structure and ground state.", "The magnetic order is undecided, since the lowest states are too close to rank with confidence.", "The electrons with a U may settle in several states, and this is the lowest that a search found in this cell."]}, "run_times": {"this_property": ["Our DFT code, r²SCAN+U single point with density of states (22 atoms, 36 k-points, 441-point k-mesh for the density of states, spin-polarised): 2.4 min on 16 vCPUs (Intel Xeon)."]}}